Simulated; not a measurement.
{"formula": "CaYMg", "space_group": "P4/nmm", "property": "magnetic moments under pressure", "method": {"name": "r²SCAN, from cells of slightly less and more volume with the shape and atoms relaxed, at 0 K", "program": "dft", "known_error": "In our tests of r²SCAN on three strongly magnetic metals, the net moment's fall with pressure was within 12% of the measured one in two of them, but three times too small in YFe₂, and in 29 crystals whose d ln m/d ln V was 1 or more, another meta-GGA found no magnetic order in half, and typically differed by a factor of two in the rest."}, "notes": ["The remaining notes are on the crystal's structure and ground state.", "r²SCAN can give a metal moments that are too large, or that the real one lacks, and can choose the wrong order."], "structure": {"origin_choice": 2, "cell": {"a": 3.896, "c": 12.912}, "sites": [["Ca", "2c", 0.25, 0.25, 0.1131], ["Y", "2c", 0.25, 0.25, 0.414], ["Mg", "2c", 0.25, 0.25, 0.7267]], "relaxed_in": "r²SCAN", "starting_structure": "a calculated one from the Alexandria database"}, "values": {"log_moment_slope_with_log_volume": 2.6, "hydrostatic_bulk_modulus_GPa": 27.6}, "ground_state": {"method": "r²SCAN", "program": "dft", "energy_above_hull_meV_per_atom": 26, "magnetic_order": "antiferromagnetic"}, "notes_on_the_results": {"notes": ["With 2% less and more volume (steps of 0.02 in ln V), and the shape and atoms relaxed, in the same magnetic order, the pressure changes by +0.57 and −0.53 GPa, which is a bulk modulus of 27.6 GPa. Each 1% of volume changes a by 0.34% and c by 0.32%.", "The integral of the spin density's size, which is 0.28 μB per atom, changes by −5.28% when squeezed and by +5.13% when stretched, so d ln m/d ln V is 2.60."]}, "run_times": {"this_property": ["r²SCAN relaxation in a fixed cell, 7 runs (12 atoms, 242 k-points, spin-polarised): from 24 s (1 step) to 70 s (5 steps) on 16 vCPUs (AMD EPYC), summing to 4.3 min."]}}